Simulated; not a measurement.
{"title": "Ordered monolayers of R–PO(OH)₂ (R = 1H,1H,2H,2H-perfluorodecyl) on bare monoclinic WO₃(001)", "method": "Plane-wave PAW DFT in VASP 6.6.1, at 0 K with no vibrations. rev-vdW-DF2 relaxed the structures, and r²SCAN+rVV10, optB88-vdW and BEEF-vdW are single points on those. The three vdW-DFs use VASP's recommended PAW datasets at 500 eV, and r²SCAN+rVV10 harder ones at 600 eV. The single points have real-space projectors, a dipole correction and on a metal a finer mesh of k-points than the relaxations. Smearing is Gaussian, of 0.15 eV on a metal and otherwise 0.03, and energies are extrapolated to none. At each density, rigid molecules with extended chains were packed from random starts, the learned potential PET-MAD-S with D3 relaxed and varied the best of those, and DFT relaxed the lowest few. The free molecule is the lowest of up to four conformers, with its chain extended. A second search on the potential began from the lowest arrangements of the heads and their protons that it had found with ethyl tails.", "known_errors": "This kind of calculation missed our marks against measured monolayers, each of which was compared at its measured density, or else at the one with the lowest energy per molecule. For 33 layers the change of work function was off by 0.5 to 0.6 eV (69 to 87%, by the functional), mostly too negative, which is about as poor as guessing one value. Only 8 of those were measured from a clean face, and there rev-vdW-DF2 was off by 0.4 eV (56%). The tilts of 22 were off by 23° (109%), mostly too large. The thicknesses of 13 were off by 18%, and the densities of 18 by 19%, both mostly too small. The energies are unchecked. A second, harder search of 55 random layers found a packing over 0.1 eV lower for 3 of them, by up to 0.3 eV (16%). It moved their changes of work function, which depend strongly on the packing, by about 0.14 eV (12%) on average, and by up to 1.6 eV. Finer k-points moved 16 layers' energies by at most 0.02 eV (0.3% on average). The layer is a perfect crystal with at most three molecules in its cell, on a flat face. So small a cell can space the heads unevenly, which overstates a layer's crowding. A real layer has disordered chains, domains and pinholes, and may rebuild the face, as thiolates do on Cu, Ag and Au by binding adatoms. The search started from the stated form of the head, with acidic protons free to move, so another form may be lower. No barrier to forming the layer, or to its falling apart, was calculated. The energies leave out the entropy that a gas loses on binding, and any solvent, so they don't by themselves say which density forms. ", "face": {"name": "bare monoclinic WO₃(001)", "made": "The slab was cut from the bulk crystal, with 4 layers of octahedra, of which the lowest 2 are held. Half of the outer W keep their upright O. Its back is bare and relaxed. It keeps the lattice constants of r²SCAN+rVV10, and was relaxed again in each layer's own cell.", "caveat": "The crystal's relaxed lattice is up to 2.5% from the measured one (Acta Cryst. B 25, 1420), and the slab's W planes lie 3 to 4% further apart than in that relaxed crystal."}, "molecule": {"formula": "C₁₀H₆F₁₇O₃P", "smiles": "OP(=O)(O)CCC(F)(F)C(F)(F)C(F)(F)C(F)(F)C(F)(F)C(F)(F)C(F)(F)C(F)(F)F", "R": "1H,1H,2H,2H-perfluorodecyl"}, "equation": "R–PO(OH)₂ → RPO₃H* + H*", "notation": "* marks what is on the face, and a negative energy is downhill from the clean face and the gas. The H* is on one of the face's anions. A tilt is from the face's normal, and the thickness runs from the clean face's highest atom to each molecule's highest, both other than H, and is averaged over the cell's molecules. The change of work function is that of the vacuum level over the face, against that under the slab. It leaves out band bending.", "layers": [{"molecules_per_nm²": 3.69, "area_per_molecule_Å²": 27.1, "molecules_in_the_cell": 2, "k_points": "2×2", "energy_of_the_equation_per_molecule_eV": {"rev-vdW-DF2": -2.65, "r²SCAN+rVV10": -2.9, "optB88-vdW": -3.26, "BEEF-vdW": -2.28}, "energy_per_area_in_rev-vdW-DF2_eV_per_nm²": -9.8, "tilt_of_each_tail_degrees": [14, 14], "thickness_Å": 14.9, "gauche_bonds_within_the_cell's_tails": 0, "each_molecule's_bonds_to_the_face_Å": ["O–W 2.16", "O–W 2.18"], "packings_relaxed_with_the_potential": 469, "DFT's_other_packings_above_it_eV_per_molecule": [0.0, 0.0], "doubts": ["Some of these results are doubtful; see the notes after them."], "notes_on_the_results": {"doubts": ["Protons moved as it relaxed. In each cell the molecules have given none to the face, where by the equation they give 2. The values are of the relaxed structure."]}}, {"molecules_per_nm²": 1.84, "area_per_molecule_Å²": 54.2, "molecules_in_the_cell": 1, "k_points": "2×2", "energy_of_the_equation_per_molecule_eV": {"rev-vdW-DF2": -2.66, "r²SCAN+rVV10": -2.93, "optB88-vdW": -3.26, "BEEF-vdW": -2.31}, "energy_per_area_in_rev-vdW-DF2_eV_per_nm²": -4.9, "tilt_of_each_tail_degrees": [65], "thickness_Å": 7.8, "gauche_bonds_within_the_cell's_tails": 0, "each_molecule's_bonds_to_the_face_Å": ["O–W 2.14"], "packings_relaxed_with_the_potential": 239, "DFT's_other_packings_above_it_eV_per_molecule": [0.0, 0.02], "doubts": ["Some of these results are doubtful; see the notes after them."], "notes_on_the_results": {"doubts": ["Protons moved as it relaxed. In each cell the molecules have given none to the face, where by the equation they give 1. The values are of the relaxed structure."]}}], "between_the_densities": {"molecules_per_nm²_with_the_lowest_energy_per_molecule": {"rev-vdW-DF2": 1.84, "r²SCAN+rVV10": 1.84, "optB88-vdW": 1.84, "BEEF-vdW": 1.84}, "one_density_is_within_0.05_eV_of_the_lowest_in_every_method": true, "energy_of_each_added_molecule_eV": {"from 1.84 to 3.69 per nm²": {"rev-vdW-DF2": -2.6, "r²SCAN+rVV10": -2.9, "optB88-vdW": -3.3, "BEEF-vdW": -2.2}}, "note": "An added molecule's energy is a small difference between two layers, which magnifies their errors several times."}, "structure_of_one_layer": {"molecules_per_nm²": 3.69, "cell_Å": [[5.187, 5.208, 0.0], [-5.229, 5.208, 0.0], [0.0, 0.0, 54.0]], "atoms_Å": ["O -0.80 6.32 1.00 held", "O -1.10 1.44 1.01 held", "O 2.88 4.85 2.70 held", "O -2.56 7.49 2.78 held", "O -4.86 5.13 2.78 held", "W 4.05 6.33 2.66 held", "W -1.08 6.26 2.66 held", "O -2.29 4.81 2.75 held", "O 0.05 7.77 3.19 held", "W -3.74 3.76 3.41 held", "W 1.56 3.66 3.41 held", "O 0.37 5.11 3.17 held", "O 2.63 7.51 3.17 held", "O 0.11 2.53 3.24 held", "O 4.07 5.95 4.96 held", "O -1.42 6.23 4.98 held", "O 1.92 3.69 5.10 held", "O -3.69 4.07 5.10 held", "O 0.40 7.39 6.67 held", "O -2.21 2.54 6.73 held", "O 0.05 4.71 6.72 held", "W -1.01 6.20 6.66 held", "W -1.07 1.10 6.66 held", "O 0.46 2.13 6.73 held", "O 2.63 5.15 7.22 held", "W 1.60 3.62 7.29 held", "W -3.71 3.69 7.29 held", "O -0.02 9.96 7.22 held", "O -2.19 7.70 7.23 held", "O -2.53 5.11 7.28 held", "O -0.68 6.24 8.86 held", "O -0.98 1.37 8.87 held", "O 1.50 8.47 9.00", "O 1.21 3.58 9.01", "O 3.14 4.64 10.56", "O -2.56 7.24 10.66", "O -4.63 5.14 10.68", "W 4.22 6.16 10.60", "W -1.02 6.18 10.60", "O -2.03 4.60 10.65", "O 0.01 7.76 11.11", "W 1.59 8.76 11.15", "W 1.59 3.59 11.15", "O 0.57 5.16 11.09", "O 2.66 7.22 11.07", "O 0.07 2.50 11.19", "O 4.18 5.85 12.78", "O -1.25 6.10 12.79", "O 1.97 3.59 12.88", "O -3.49 3.84 12.89", "O 0.65 7.14 14.54", "O -1.95 2.46 14.68", "O 0.10 4.50 14.63", "W -0.92 6.13 14.54", "W 4.30 6.06 14.54", "O 0.68 1.91 14.57", "O 2.70 5.08 15.00", "W 1.66 3.50 15.04", "W 1.70 8.70 15.05", "O 0.07 9.70 14.89", "O -1.96 7.68 14.94", "O -2.49 5.07 15.04", "O 1.65 8.49 16.82", "O 1.46 3.42 16.81", "O -2.69 5.41 18.14", "P -1.13 5.52 17.99", "O -0.63 6.12 16.68", "O -0.60 4.05 18.21", "C -0.60 6.58 19.33", "C -1.20 6.24 20.70", "C -0.43 6.99 21.77", "F -0.26 8.32 21.42", "F 0.84 6.45 21.90", "C -1.12 6.95 23.17", "F -2.25 7.73 23.07", "F -1.51 5.66 23.41", "C -0.25 7.44 24.38", "F 0.40 8.58 24.01", "F 0.67 6.48 24.66", "C -1.10 7.75 25.67", "F -1.83 8.88 25.44", "F -1.95 6.71 25.88", "C -0.24 7.96 26.96", "F 0.34 6.78 27.30", "F 0.74 8.88 26.68", "C -1.06 8.48 28.20", "F -2.08 7.60 28.44", "F -1.58 9.71 27.91", "C -0.22 8.63 29.52", "F 0.32 7.43 29.86", "F 0.78 9.53 29.30", "C -1.04 9.14 30.76", "F -1.60 10.35 30.52", "F -2.01 8.26 31.09", "F -0.18 9.26 31.80", "H 0.22 3.80 17.66", "H -0.82 7.61 19.03", "H 0.50 6.47 19.34", "H -1.14 5.17 20.93", "H -2.26 6.54 20.75", "O 4.46 6.28 16.70", "P 3.79 5.83 17.99", "O 3.55 4.28 18.12", "O 2.38 6.48 18.20", "C 4.83 6.21 19.40", "C 4.03 6.31 20.70", "C 4.92 6.82 21.83", "F 5.46 8.05 21.48", "F 5.98 5.96 22.03", "C 4.13 6.98 23.17", "F 3.15 7.92 22.95", "F 3.54 5.78 23.43", "C 4.97 7.42 24.41", "F 5.66 8.55 24.09", "F 5.85 6.42 24.71", "C 4.11 7.73 25.70", "F 3.37 8.84 25.45", "F 3.28 6.67 25.93", "C 4.97 7.97 26.99", "F 5.58 6.79 27.33", "F 5.93 8.90 26.71", "C 4.14 8.47 28.23", "F 3.13 7.58 28.45", "F 3.61 9.69 27.93", "C 4.97 8.62 29.55", "F 5.53 7.43 29.88", "F 5.96 9.54 29.34", "C 4.14 9.11 30.79", "F 3.59 10.32 30.57", "F 3.17 8.22 31.10", "F 4.99 9.20 31.84", "H 2.12 7.29 17.63", "H 5.33 7.17 19.17", "H 5.61 5.44 19.46", "H 3.62 5.33 21.00", "H 3.19 7.01 20.59", "H 2.74 3.91 17.64", "H 2.09 9.83 17.65"]}, "run_times": ["rev-vdW-DF2 relaxation of a molecule in VASP, with the learned potential PET-MAD-S choosing the steps, 3 runs (37 atoms): 749 to 2,086 s each on 32 vCPUs (AMD EPYC).", "single points of a molecule in VASP, in rev-vdW-DF2, optB88-vdW, BEEF-vdW (37 atoms): 1,159 s on 32 vCPUs (AMD EPYC).", "single points of a molecule in VASP, in r²SCAN+rVV10 (37 atoms): 684 s on 32 vCPUs (AMD EPYC).", "search over packings with the learned potential PET-MAD-S and D3, 10 runs (90 to 138 atoms): 828 to 1,742 s each on 32 vCPUs (AMD EPYC, Intel Xeon).", "rev-vdW-DF2 relaxation in VASP, with the learned potential PET-MAD-S choosing the steps, 9 runs (64 to 138 atoms): 1,352 to 6,994 s each on 32 vCPUs (AMD EPYC, Intel Xeon).", "single points in VASP, in rev-vdW-DF2, optB88-vdW, BEEF-vdW, 3 runs (64 to 138 atoms): 714 to 999 s each on 32 vCPUs (AMD EPYC, Intel Xeon).", "single points in VASP, in r²SCAN+rVV10, 3 runs (64 to 138 atoms): 1,304 to 1,706 s each on 32 vCPUs (AMD EPYC, Intel Xeon).", "single points in VASP, in rev-vdW-DF2, with spin, 2 runs (101 to 138 atoms): 741 to 1,860 s each on 32 vCPUs (AMD EPYC).", "search over packings with the learned potential PET-MAD-S and D3, 10 runs (77 to 101 atoms): 427 to 1,467 s each on 16 vCPUs (AMD EPYC, Intel Xeon)."]}